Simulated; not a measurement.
{"formula": "V2GeC", "space_group": "P6_3/mmc", "property": "relaxed structure and ground state", "method": {"name": "PBE", "program": "dft", "in_general": "The crystal is relaxed with density functional theory in a plane-wave PAW code, using PBE, a GGA functional, with spin. DFT starts from a learned potential's guess (PET-MAD or PET-OMat) where that lies near the starting structure, and from the starting structure too where the guess goes far. A few collinear magnetic orders are tried wherever a moment survives, and the relaxation keeps the starting symmetry unless such an order lowers it. All this is at 0 K, for perfectly ordered crystals, without zero-point energy, spin–orbit coupling, a Hubbard U or long-range dispersion forces."}, "structure": {"cell": {"a": 3.003, "c": 12.213}, "sites": [["V", "4f", "1/3", "2/3", 0.5876], ["Ge", "2c", "1/3", "2/3", 0.25], ["C", "2a", 0, 0, 0]], "relaxed_in": "PBE", "starting_structure": "a calculated one from the Materials Project", "before_relaxation": {"space_group": "P6_3/mmc", "cell": {"a": 3.005, "c": 12.024}, "sites": [["V", "4f", "1/3", "2/3", 0.5892], ["Ge", "2c", "1/3", "2/3", 0.25], ["C", "2a", 0, 0, 0]]}}, "values": {"volume_Å3_per_atom": 11.93, "density_g_per_cm3": 6.49, "formation_energy_eV_per_atom": -0.497, "band_gap_eV": 0.0, "magnetic_order": "none"}, "notes_on_the_results": {"notes": ["Relaxed V₂GeC: space group P6_3/mmc, 8 atoms in the primitive cell, 11.93 Å³ per atom, 6.49 g/cm³", "Neighbours: V has 3 C at 2.04 Å, 3 Ge at 2.63 Å and 9 V (3 at 2.75 and 6 at 3.00 Å). Ge has 6 V at 2.63 Å and 6 Ge at 3.00 Å [anticuboctahedron]. C has 6 V at 2.04 Å [CV₆ octahedron, angles 85 to 95°].", "Formation energy: −0.497 eV per atom, from bcc V (space group Im-3m), Ge (space group Fd-3m) and graphite (space group P6_3/mmc).", "Magnetism: no moments. No lower state came from starting with parallel or opposed spins.", "Band gap (PBE): none, so it is a metal. The density of states at the Fermi level, averaged over about 0.1 eV, is 0.68 per eV per atom."]}, "run_times": {"this_calculation": ["PBE single point, 11 runs: from 3 s (8 atoms, 128 k-points, spin-polarised) to 12 s (16 atoms, 216 k-points, spin-polarised, light settings) on 4 vCPUs (AMD EPYC), summing to 69 s.", "PBE relaxation (8 atoms, 441 k-points, 6 steps): 5 s on 4 vCPUs (AMD EPYC).", "PBE single point with band energies (8 atoms, 676 k-points, bands at 216 k-points): 8 s on 4 vCPUs (AMD EPYC).", "Together these used 5.5 vCPU-minutes."]}}